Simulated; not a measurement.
{"formula": "NbSe2", "space_group": "P6_3/mmc", "property": "magnetic moments under pressure", "method": {"name": "r²SCAN+rVV10, from cells of slightly less and more volume with the shape and atoms relaxed, at 0 K", "program": "dft", "known_error": "In our tests of r²SCAN on three strongly magnetic metals, the net moment's fall with pressure was within 12% of the measured one in two of them, but three times too small in YFe₂, and in 29 crystals whose d ln m/d ln V was 1 or more, another meta-GGA found no magnetic order in half, and typically differed by a factor of two in the rest."}, "notes": ["Its molecules, chains or layers are only weakly bound to one another, so the modulus, and any slope per GPa, is rough.", "The remaining notes are on the crystal's structure and ground state.", "r²SCAN+rVV10 can give a metal moments that are too large, or that the real one lacks, and can choose the wrong order."], "caution": "The crystal's structure or ground state is in some doubt; see the notes after the results.", "values": {"log_moment_slope_with_log_volume": 0.96, "hydrostatic_bulk_modulus_GPa": 36.2}, "measured": ["Measured: bulk modulus 41 GPa."], "structure": {"cell": {"a": 3.472, "c": 12.993}, "sites": [["Nb", "2c", "1/3", "2/3", 0.25], ["Se", "4f", "1/3", "2/3", 0.6216]], "relaxed_in": "r²SCAN+rVV10", "starting_structure": "a calculated one from the Materials Project"}, "ground_state": {"method": "r²SCAN+rVV10", "program": "dft", "energy_above_hull_meV_per_atom": 0, "magnetic_order": "ferromagnetic", "kind_of_order_is_decided_in_this_method": false}, "notes_on_the_results": {"notes": ["With 2% less and more volume (steps of 0.02 in ln V), and the shape and atoms relaxed, in the same magnetic order, the pressure changes by +0.81 and −0.64 GPa, which is a bulk modulus of 36.2 GPa. Each 1% of volume changes a by 0.14% and c by 0.71%.", "The integral of the spin density's size, which is 0.33 μB per atom, changes by −2.18% when squeezed and by +1.67% when stretched, so d ln m/d ln V is 0.96. The net moment changes by −0.017 and +0.012 μB per formula unit.", "The remaining notes are on the crystal's structure and ground state.", "The magnetic order is undecided, since the lowest states are too close to rank with confidence."]}, "run_times": {"this_property": ["r²SCAN+rVV10 relaxation in a fixed cell, 5 runs (6 atoms, 784 k-points, spin-polarised): from 15 s (1 step) to 31 s (4 steps) on 16 vCPUs (AMD EPYC), summing to 1.9 min."]}}